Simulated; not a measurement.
{"formula": "RuAl6", "space_group": "Cmcm", "property": "electron–phonon coupling and superconductivity", "method": {"name": "An attempt at harmonic phonons and their coupling to the electrons by linear response in r²SCAN, without spin–orbit coupling", "program": "dft", "known_error": "In our tests, several metals that have been made had an imaginary phonon in PBEsol, and of the 48 that didn't, three had one in r²SCAN."}, "structure": {"cell": {"a": 7.463, "b": 6.514, "c": 8.934}, "sites": [["Ru", "4c", 0, 0.0354, 0.25], ["Al", "8e", 0.1805, 0, 0], ["Al", "8f", 0, 0.3577, 0.0987], ["Al", "8g", 0.1804, 0.7012, 0.25]], "relaxed_in": "r²SCAN", "starting_structure": "a calculated one from the Materials Project"}, "values": {"electron_phonon_coupling_lambda": null, "superconducting_temperature_K": null}, "ground_state": {"method": "r²SCAN", "program": "dft", "energy_above_hull_meV_per_atom": 0, "magnetic_order": "none"}, "notes_on_the_results": {"notes": ["No value is given. Its phonons are real at the calculated wavevectors but come out imaginary between them, as they do in a crystal that is nearly unstable, or on a mesh that is too coarse. One such is 1.6i meV, which may be a real instability or the interpolation's fault. There were 3 runs, in which the phonons' mesh, the k-points and the Fermi surface's mesh stood for supercells of the following widths. At 11, 33 and 88 Å, some phonons came out imaginary between the calculated wavevectors. At 13, 39 and 104 Å, the same happened. At 16, 32 and 95 Å, the same happened. No larger mesh was tried, by our limits on a calculation's memory and time."]}, "run_times": {"this_property": ["r²SCAN single point (14 atoms, 48 k-points): 6 s on 4 vCPUs (AMD EPYC).", "r²SCAN single point (14 atoms, 400 k-points): 9 s on 16 vCPUs (AMD EPYC).", "r²SCAN relaxation (14 atoms, 192 k-points, 4 steps): 9 s on 16 vCPUs (AMD EPYC).", "r²SCAN DFPT electron–phonon coupling with its ground state, Boltzmann resistivity and Eliashberg equations, completed despite an imaginary phonon, 3 runs (14 atoms): from 28 min to 50 min (both of those: 216 k-points, 8-point q-mesh, 4,096-point fine k- and q-mesh) on 60 vCPUs (Intel Xeon), summing to 1.8 h.", "Together these used 107 vCPU-hours."]}}